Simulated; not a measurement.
{"formula": "Ag2TeO3", "space_group": "C2/m", "property": "one free layer's structure and bands, and the energy to peel it off the crystal", "method": {"name": "r²SCAN+rVV10, with HSE06 for the gap that is marked so", "program": "dft", "known_error": "In our tests its exfoliation energies lay within the wide scatter of measurements for three crystals and 35% under the one measurement for a fourth, the gaps of 11 monolayers were on average a fifth narrower than tunnelling spectra give on a substrate (which itself narrows them), and the ionisation energies of three dichalcogenides were within 0.15 eV of the usual values on a substrate, so that with the narrow gaps their affinities came out 0.4 to 0.6 eV too large, while wide-gap BN's ionisation energy was 1.5 eV too small. Those tests were all without HSE06."}, "notes": ["Here k is in the reciprocal vectors of the layer's cell.", "The layer's other figures leave out spin–orbit coupling.", "The shortest contact between the crystal's layers is Te–O.", "The layer was relaxed with about 14 Å of vacuum between its images, keeping its symmetry, and wasn't tested for distortions or unstable vibrations. Its cell is converged to about 0.3% by its stress, with any steps made between relaxations in fixed cells.", "The space group and the ground state are the bulk crystal's, as are the sizes of the errors in the later notes, though their warnings about the method hold for the layer too.", "The remaining notes are on the crystal's structure and ground state.", "r²SCAN+rVV10 puts Cu's and Ag's filled d levels too high, so such a compound's gap is typically 0.8 to 1.5 eV too narrow, and can close."], "caution": "Some of these results are doubtful; see the notes after them.", "values": {"exfoliation_energy_meV_per_Å2": 15.1, "exfoliation_energy_meV_per_atom": 35, "exfoliation_energy_from_a_better_stacking_meV_per_Å2": 29.0, "layer_band_gap_eV": 2.16, "layer_gap_is_direct": false, "layer_least_direct_gap_eV": 2.37, "layer_valence_top_at": "a point near k = (0.58, −0.29)", "layer_conduction_bottom_at": "Γ", "layer_band_gap_hse06_eV": 3.21, "layer_band_gap_with_spin_orbit_eV": 2.14, "layer_ionisation_energy_eV": 5.18, "layer_electron_affinity_eV": 3.02, "layer_magnetic_order": "none", "layer_thickness_between_outermost_nuclei_Å": 5.23, "layer_strain_when_freed_percent": {"least": -1.5, "greatest": 0.3}, "layer_spacing_in_the_crystal_Å": 8.04, "shortest_contact_between_layers_Å": 3.07}, "structure": {"free_layer": {"layer_group_in_its_standard_setting": "c2/m11", "cell": {"a": 5.278, "b": 5.786, "gamma": 117.14}, "columns": ["element", "x", "y", "height_Å"], "atoms": [["Ag", 0.6465, 0.7287, -0.784], ["Ag", 0.9178, 0.2713, -0.784], ["Ag", 0.0822, 0.7287, 0.784], ["Ag", 0.3535, 0.2713, 0.784], ["Te", 0.2726, 0.0, -2.613], ["Te", 0.7274, 0.0, 2.613], ["O", 0.9212, 0.0, -2.476], ["O", 0.2063, 0.7237, -1.454], ["O", 0.4827, 0.2763, -1.454], ["O", 0.5173, 0.7237, 1.454], ["O", 0.7937, 0.2763, 1.454], ["O", 0.0788, 0.0, 2.476]], "relaxed_in": "r²SCAN+rVV10"}, "bulk_crystal": {"cell": {"a": 5.361, "b": 10.263, "c": 8.049, "beta": 92.75}, "sites": [["Ag", "8j", 0.2204, 0.1352, 0.1027], ["Te", "4i", 0.2634, 0, 0.6803], ["O", "4i", 0.0842, 0, 0.312], ["O", "8j", 0.1666, 0.3613, 0.1726]], "relaxed_in": "r²SCAN+rVV10", "starting_structure": "a calculated one from the Open Quantum Materials Database"}}, "ground_state": {"method": "r²SCAN+rVV10", "program": "dft", "energy_above_hull_meV_per_atom": 99, "magnetic_order": "none"}, "notes_on_the_results": {"notes": ["By an estimate from runs of rigid layers, the crystal would gain 13.9 meV/Å² by sliding its layers to another stacking.", "Where the edges lie is less sure than the gap, since other valleys may come close.", "In HSE06, by the DFT code, at the same positions and without spin–orbit coupling, the layer's gap is 3.21 eV, indirect by 0.22 eV. The crystal's gap in HSE06 is 3.12 eV.", "In the DFT code's r²SCAN+rVV10, the layer's gap is 2.14 eV with spin–orbit coupling and 2.16 eV without.", "The remaining notes are on the crystal's structure and ground state.", "Another structure of this formula, a measured one (COD 1509697) in space group P2_1/c, lies 57 meV per atom below the crystal."]}, "run_times": {"this_property": ["r²SCAN+rVV10 single point, 9 runs (12 atoms): from 8 s (25 k-points, cell with vacuum) to 13 s (100 k-points) on 4 vCPUs (AMD EPYC), summing to 1.7 min.", "r²SCAN+rVV10 single point, 40 runs (12 atoms, 100 k-points): 6 to 10 s each on 16 vCPUs (AMD EPYC), summing to 5.0 min.", "r²SCAN+rVV10 relaxation in a fixed cell, 5 runs (12 atoms, 25 k-points, cell with vacuum, 5 steps): 8 to 10 s each on 16 vCPUs (AMD EPYC), summing to 44 s.", "r²SCAN+rVV10 single point with band energies, 4 runs (12 atoms, cell with vacuum): from 9 s (25 k-points, bands at 31 k-points) to 12 s (24 k-points, bands at 50 k-points) on 16 vCPUs (AMD EPYC), summing to 41 s.", "HSE06 single point with band energies (12 atoms, 30 k-points, bands at 3 k-points): 23 s on 32 vCPUs (AMD EPYC).", "HSE06 single point with band energies (12 atoms, 45 k-points, bands at 5 k-points): 25 s on 16 vCPUs (AMD EPYC).", "r²SCAN+rVV10+SOC single point with band energies (12 atoms, 15 k-points, bands at 13 k-points, cell with vacuum): 15 s on 16 vCPUs (AMD EPYC).", "Together these used 2.2 vCPU-hours."]}}